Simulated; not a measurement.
{"formula": "BaRh2GeP", "space_group": "I4mm", "property": "orbital make-up of the electronic states", "method": {"name": "r²SCAN, with Löwdin's projections of the states", "program": "our DFT code", "known_error": "In our tests on 61 crystals, our DFT code and VASP agreed within 0.05 eV on a centre and 1 point on a share nine times in ten, but another choice of orbitals often changes a share by 10 to 60% of itself, and typically moves a centre by 0.1 eV, or by 0.3 for an early metal's d and 0.7 for a metal's p."}, "notes": ["Our DFT code projects the states on free atoms' orbitals, made orthogonal by Löwdin's method, and our own script averages over energy, so counts and shares are approximate.", "A shell's centre is the mean energy of the middle 80% of its filled states, over all its element's atoms, and its marks are the means around their 10% and 90% points. Its count includes its share of the bonds, so a formally empty shell has one too.", "Energies are from the Fermi level, and states are counted down to −12 eV, or −17 for Ba 5p, Ge 4s, Ge 4p and P 3p. A shell may have gaps between its marks, so its centre is a mean and needn't be a level. Weight in a distant band can pull a mark far out, and the centre too.", "Densities of states are of both spins, and are converged to about 5%, except beside narrow peaks and in dips. Those at the Fermi level are averaged over about 0.1 eV, so beside a steep edge they take in its tail.", "The rest of the states lies in shells that aren't named, such as most elements' outer s, or in no orbital, as between the atoms. Most metals' empty p shells aren't projected on, so their neighbours' counts and shares take in part of that weight.", "The empty d shell of Ba is projected on for the shares, and not for the counts.", "The d shell of Ba is wide enough to take in part of the neighbours' states, so its weight at the Fermi level can be too high.", "These states are calculated without spin–orbit coupling, which would split Ba 5p."], "values": {"filled_shells": {"Ba 5p": {"electrons_per_atom": 6.0, "centre_eV": -14.3, "lower_mark_eV": -14.7, "upper_mark_eV": -13.6}, "Rh 4d": {"electrons_per_atom": 8.3, "centre_eV": -3.49, "lower_mark_eV": -5.9, "upper_mark_eV": -1.7}, "Ge 4s": {"electrons_per_atom": 1.6, "centre_eV": -9.07, "lower_mark_eV": -9.9, "upper_mark_eV": -3.4}, "Ge 4p": {"electrons_per_atom": 3.1, "centre_eV": -3.33, "lower_mark_eV": -5.6, "upper_mark_eV": -1.0}, "P 3p": {"electrons_per_atom": 3.8, "centre_eV": -4.56, "lower_mark_eV": -6.2, "upper_mark_eV": -1.4}}, "states_at_the_fermi_level_per_eV_per_atom": 0.39, "mean_states_per_eV_per_atom_in_ranges_from_the_fermi_level": {"−1.5 to 0 eV": 0.29, "−0.3 to 0 eV": 0.26, "0 to 0.3 eV": 0.52, "0 to 1.5 eV": 0.68}, "shares_at_the_fermi_level_percent": {"Rh 4d": 34, "Ba 5d": 25, "Ge 4p": 16, "P 3p": 13, "Ge 4s": 1, "the rest": 11}, "states_at_the_fermi_level_per_eV_per_atom_of_its_element": {"Ba 5d": 0.48, "Rh 4d": 0.34, "Ge 4s": 0.028, "Ge 4p": 0.3, "P 3p": 0.25}}, "structure": {"cell": {"a": 4.014, "c": 12.941}, "sites": [["Ba", "2a", 0, 0, 0], ["Rh", "4b", 0, 0.5, 0.2368], ["Ge", "2a", 0, 0, 0.3461], ["P", "2a", 0, 0, 0.6482]], "relaxed_in": "r²SCAN", "starting_structure": "a calculated one from the Open Quantum Materials Database"}, "ground_state": {"method": "r²SCAN", "program": "our DFT code", "energy_above_hull_meV_per_atom": 0, "magnetic_order": "none"}, "notes_on_the_results": {"notes": ["Within 1.5 eV of the Fermi level the density of states, per eV and atom and averaged over about 0.1 eV, is highest (0.98) at +0.55 eV. Within 1.5 eV of the Fermi level it is lowest (0.21) at −0.30 eV."]}, "run_times": {"this_property": ["Our DFT code, r²SCAN single point with density of states, 2 runs (5 atoms, 9×9×9 k-mesh, 17×17×17 k-mesh for the density of states): 19 to 22 s each on 16 vCPUs (AMD EPYC).", "Of these, the runs added for the analysis of the shells (methods run: r²SCAN) used 5.1 vCPU-minutes.", "Of these, the runs added for the analysis of the Fermi level (methods run: r²SCAN) used 5.9 vCPU-minutes.", "A calculation may also rest on runs that weren't added for it."]}}